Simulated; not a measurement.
{"formula": "RhPt5", "space_group": "C2/m", "property": "orbital make-up of the electronic states", "method": {"name": "r²SCAN, with Löwdin's projections of the states", "program": "our DFT code", "known_error": "In our tests on 61 crystals, our DFT code and VASP agreed within 0.05 eV on a centre and 1 point on a share nine times in ten, but another choice of orbitals often changes a share by 10 to 60% of itself, and typically moves a centre by 0.1 eV, or by 0.3 for an early metal's d and 0.7 for a metal's p."}, "notes": ["Our DFT code projects the states on free atoms' orbitals, made orthogonal by Löwdin's method, and our own script averages over energy, so counts and shares are approximate.", "A shell's centre is the mean energy of the middle 80% of its filled states, over all its element's atoms, and its marks are the means around their 10% and 90% points. Its count includes its share of the bonds, so a formally empty shell has one too.", "Energies are from the Fermi level, and states are counted down to −12 eV. A shell may have gaps between its marks, so its centre is a mean and needn't be a level. Weight in a distant band can pull a mark far out, and the centre too.", "Densities of states are of both spins, and are converged to about 5%, except beside narrow peaks and in dips. Those at the Fermi level are averaged over about 0.1 eV, so beside a steep edge they take in its tail.", "The rest of the states lies in shells that aren't named, such as most elements' outer s, or in no orbital, as between the atoms. Most metals' empty p shells aren't projected on, so their neighbours' counts and shares take in part of that weight.", "These states are calculated without spin–orbit coupling, which would split Pt 5d.", "The remaining notes are on the crystal's structure and ground state.", "The magnetic orders were compared without spin–orbit coupling, which is strong on Rh, and can change which is lowest.", "r²SCAN can give a metal moments that are too large, or that the real one lacks, and can choose the wrong order."], "values": {"filled_shells": {"Rh 4d": {"electrons_per_atom": 8.1, "centre_eV": -2.76, "lower_mark_eV": -5.7, "upper_mark_eV": -0.4}, "Pt 5d": {"electrons_per_atom": 8.9, "centre_eV": -3.5, "lower_mark_eV": -6.2, "upper_mark_eV": -0.7}}, "states_at_the_fermi_level_per_eV_per_atom": 1.24, "mean_states_per_eV_per_atom_in_ranges_from_the_fermi_level": {"−1.5 to 0 eV": 1.28, "−0.3 to 0 eV": 1.47, "0 to 0.3 eV": 1.15, "0 to 1.5 eV": 0.66}, "shares_at_the_fermi_level_percent": {"Pt 5d": 74, "Rh 4d": 21, "the rest": 5}, "states_at_the_fermi_level_per_eV_per_atom_of_its_element": {"Rh 4d": 1.58, "Pt 5d": 1.11}}, "structure": {"cell": {"a": 12.139, "b": 2.771, "c": 5.542, "beta": 103.21}, "sites": [["Rh", "2a", 0, 0, 0], ["Pt", "2c", 0, 0, 0.5], ["Pt", "4i", 0.3356, 0, 0.6698], ["Pt", "4i", 0.3349, 0, 0.1658]], "relaxed_in": "r²SCAN", "starting_structure": "a calculated one from the Alexandria database"}, "ground_state": {"method": "r²SCAN", "program": "our DFT code", "energy_above_hull_meV_per_atom": 7, "magnetic_order": "ferromagnetic"}, "notes_on_the_results": {"notes": ["Within 1.5 eV of the Fermi level the density of states, per eV and atom and averaged over about 0.1 eV, is highest (1.57) at −0.30 eV. Within 1.5 eV of the Fermi level it is lowest (0.26) at +1.40 eV."]}, "run_times": {"this_property": ["Our DFT code, r²SCAN single point with density of states (6 atoms, 1,183 k-points, 6,912-point k-mesh for the density of states, spin-polarised): 2.5 min on 16 vCPUs (Intel Xeon)."]}}